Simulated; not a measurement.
{"formula": "AcScWO6", "space_group": "P-31c", "property": "electric field gradients and quadrupole couplings", "method": {"name": "r²SCAN", "program": "dft", "known_error": "In our tests on 74 crystals, 83 quadrupole couplings of various elements lay typically 10% from the measured ones, and within 25% four times in five, though small ones can be far off."}, "notes": ["The gradients are for atoms at rest. Vzz is the tensor's principal value of largest size. A coupling is the size of eQVzz/h, for the isotope's tabulated quadrupole moment Q (Stone, IAEA, INDC(NDS)-0833, 2021).", "Spin–orbit coupling is left out, which can move the gradients at and beside W. In our tests it moved some heavy elements' by next to nothing, and Bi's in Bi₂Se₃ by over half.", "We haven't compared a gradient at Ac and W with measurement, so the known error doesn't cover it.", "The remaining notes are on the crystal's structure and ground state.", "In a wide-gap oxide of Ti, V, Nb, Ta, Mo or W, the gap in r²SCAN is typically 0 to 15% below the measured edge of absorption, by our tests.", "With spin–orbit coupling a gap in r²SCAN is usually too narrow, so it needn't be nearer the real one than the gap without."], "caution": "Some of these results are doubtful; see the notes after them.", "values": {"sites": {"Sc": {"Vzz_1e21_V_per_m2": 0.96, "asymmetry": 0.0, "Vzz_axis": "along c", "isotope": "45Sc", "quadrupole_coupling_size_MHz": 5.12, "highest_NQR_line_MHz": 1.1}, "Ac": {"Vzz_1e21_V_per_m2": -10.9, "asymmetry": 0.0}, "W": {"Vzz_1e21_V_per_m2": -0.024, "asymmetry": 0.0}, "O": {"Vzz_1e21_V_per_m2": 1.28, "asymmetry": 0.92, "isotope": "17O", "quadrupole_coupling_size_MHz": 0.791, "highest_NQR_line_MHz": 0.212}}}, "structure": {"cell": {"a": 5.343, "c": 10.571}, "sites": [["Sc", "2c", "1/3", "2/3", 0.25], ["Ac", "2b", 0, 0, 0], ["W", "2d", "2/3", "1/3", 0.25], ["O", "12i", 0.0234, 0.3877, 0.6464]], "relaxed_in": "r²SCAN", "starting_structure": "a calculated one from the Alexandria database"}, "ground_state": {"method": "r²SCAN", "program": "dft", "energy_above_hull_meV_per_atom": 34, "magnetic_order": "none"}, "notes_on_the_results": {"notes": ["Where the asymmetry is near 1, Vzz's sign and axis say little."]}, "run_times": {"this_property": ["r²SCAN single point with electric field gradients (18 atoms, 196 k-points): 34 s on 4 vCPUs (Intel Xeon)."]}}